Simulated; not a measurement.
{"formula": "C7H4FO5PZn2", "space_group": "P2_1/c", "property": "spin–orbit splittings at the band edges", "method": {"name": "r²SCAN with spin–orbit coupling", "program": "dft", "known_error": "In our tests on 11 semiconductors with no atom heavier than tellurium, r²SCAN's split-off energies were typically 5% under the measured ones (in Carrier and Wei, arXiv:cond-mat/0403409), while its gaps are usually too narrow, and its spin splittings have had only one test against measurement (Sakano et al., arXiv:1205.3005)."}, "notes": ["The bands, and so the gap, were made self-consistent with spin–orbit coupling, with no atom moved.", "The crystal has an inversion, which with time reversal keeps every level twofold, so no band's spins are split.", "Coordinates of k are in the reciprocal axes of the conventional cell.", "The remaining notes are on the crystal's structure and ground state.", "The gap in r²SCAN+rVV10 is typically 20 to 30% too narrow, by our tests."], "structure": {"cell": {"a": 5.722, "b": 19.271, "c": 8.257, "beta": 100.92}, "sites": [["Zn", "4e", 0.1539, 0.0051, 0.3616], ["Zn", "4e", 0.2447, 0.0281, 0.9607], ["H", "4e", 0.0731, 0.1405, 0.4247], ["H", "4e", 0.1971, 0.2374, 0.9157], ["H", "4e", 0.3736, 0.1949, 0.1639], ["H", "4e", 0.499, 0.6815, 0.8402], ["C", "4e", 0.0168, 0.2473, 0.3622], ["C", "4e", 0.0674, 0.6287, 0.7121], ["C", "4e", 0.0538, 0.6786, 0.1342], ["C", "4e", 0.1437, 0.7024, 0.7114], ["C", "4e", 0.2853, 0.6594, 0.2062], ["C", "4e", 0.3761, 0.7213, 0.7838], ["C", "4e", 0.4457, 0.7098, 0.2815], ["P", "4e", 0.3838, 0.5715, 0.1947], ["O", "4e", 0.1496, 0.1145, 0.8444], ["O", "4e", 0.173, 0.5293, 0.0997], ["O", "4e", 0.2242, 0.5844, 0.7699], ["O", "4e", 0.4069, 0.0721, 0.3929], ["O", "4e", 0.4539, 0.5406, 0.371], ["F", "4e", 0.0275, 0.0411, 0.1222]], "relaxed_in": "r²SCAN+rVV10", "starting_structure": "a measured one from the Crystallography Open Database"}, "values": {"r²SCAN_gap_without_the_coupling_eV": 3.92, "r²SCAN_gap_with_the_coupling_eV": 3.92, "valence_top_at": "zone-boundary point k = (0.5, 0, 0)", "conduction_bottom_at": "zone-boundary point k = (0.5, 0, 0)", "valence_spin_splitting_meV": 0, "valence_spin_splitting_coefficient_α_eV_Å": 0, "conduction_spin_splitting_meV": 0, "conduction_spin_splitting_coefficient_α_eV_Å": 0}, "ground_state": {"method": "r²SCAN+rVV10", "program": "dft", "energy_above_hull_meV_per_atom": 172, "magnetic_order": "none"}, "notes_on_the_results": {"notes": ["Without the coupling, neither edge is a threefold level that lies clear of the other bands, so no split-off energy is given."]}, "run_times": {"this_property": ["r²SCAN single point, 2 runs (80 atoms): 13 s (12 k-points) and 25 s (56 k-points) on 16 vCPUs (AMD EPYC).", "r²SCAN single point with band energies, 2 runs (80 atoms, 12 k-points): 17 s (bands at 5 k-points) and 30 s (bands at 42 k-points) on 16 vCPUs.", "r²SCAN+SOC single point with band energies (80 atoms, 12 k-points, with a search for the band edges over many further k-points): 54 s on 16 vCPUs (AMD EPYC).", "Together these used 37 vCPU-minutes."]}}